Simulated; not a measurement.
{"material": "amorphous C₅₆Si₄₄ at 2.352 g/cm³", "nominal_atomic_percent": {"C": 56.0, "Si": 44.0}, "how_its_cells_were_made": "Learned potentials (NEPs) cooled 6 melts of about 100 atoms (starting temperature 3400 to 3600 K) at 7.6 to 130 K/ps, at the stated density. Of several coolings of each, the amorphous one of lowest energy was annealed by the learned potential PET-MAD. The amorphous ones were 6 from the NEP fitted to PBEsol. VASP, in r²SCAN+rVV10 without spin, then relaxed each glass's atoms at 0 K. Springs hindered gas molecules from forming while it was hot. The density is an input. So fast a quench leaves far more dangling bonds than a real film has, and the composition may really crystallise or unmix.", "cell": "Number 5 of 6. One cell's values scatter about the glass's.", "atoms_in_the_cell": {"C": 56, "Si": 44}, "structure": {"method": "A learned potential's quench, last relaxed in r²SCAN+rVV10 by our DFT code.", "cubic_cell_side_angstrom": 11.045, "positions_angstrom": {"C": [[0.56, 6.47, 8.05], [4.52, 2.47, 1.45], [3.93, 8.91, 6.72], [2.51, 10.23, 1.71], [9.45, 8.78, 0.85], [0.46, 6.18, 6.67], [5.47, 7.92, 3.97], [0.8, 4.82, 6.08], [8.13, 9.31, 3.12], [0.12, 9.22, 3.54], [3.19, 3.62, 4.44], [6.09, 4.64, 3.96], [9.52, 0.38, 8.96], [7.64, 3.68, 1.53], [5.56, 9.57, 1.11], [8.21, 9.61, 0.29], [2.62, 4.43, 1.33], [2.98, 10.89, 8.83], [1.98, 2.05, 11.0], [10.7, 2.23, 4.65], [2.62, 7.98, 3.96], [6.03, 5.27, 10.34], [3.5, 9.87, 9.6], [7.75, 1.76, 3.94], [1.01, 2.14, 8.07], [10.52, 8.59, 7.74], [10.88, 7.59, 8.67], [8.81, 4.68, 4.89], [0.71, 5.2, 10.44], [3.85, 7.42, 0.9], [9.39, 3.22, 9.74], [9.09, 5.9, 0.09], [0.14, 7.23, 5.78], [8.88, 6.04, 4.31], [9.67, 6.5, 3.11], [9.21, 2.71, 6.96], [5.92, 5.3, 7.49], [10.61, 3.64, 1.59], [3.7, 6.03, 5.71], [3.82, 3.28, 9.18], [2.99, 4.27, 8.22], [9.45, 1.14, 0.84], [6.91, 6.79, 1.89], [7.9, 6.86, 4.98], [7.08, 1.15, 2.87], [1.95, 6.74, 3.41], [10.06, 0.72, 1.99], [1.72, 1.84, 2.85], [3.49, 6.75, 8.95], [8.45, 5.47, 8.24], [10.9, 8.45, 6.37], [5.94, 7.92, 9.44], [1.78, 10.7, 5.21], [2.56, 2.74, 5.45], [0.65, 6.35, 0.56], [9.62, 10.84, 5.97]], "Si": [[9.0, 0.01, 10.55], [3.56, 3.24, 0.08], [7.32, 5.39, 0.68], [8.13, 3.51, 8.37], [9.69, 10.27, 7.63], [9.83, 5.03, 9.66], [6.81, 6.24, 8.89], [1.91, 5.65, 9.04], [7.25, 8.69, 4.72], [1.83, 3.4, 7.03], [9.19, 2.96, 0.56], [2.89, 10.34, 6.79], [4.08, 5.64, 7.49], [5.33, 7.9, 2.06], [5.75, 3.89, 8.95], [6.59, 8.96, 10.76], [4.17, 8.46, 8.51], [11.03, 9.93, 5.27], [7.64, 3.68, 3.66], [2.34, 1.63, 9.21], [2.18, 5.34, 4.81], [1.1, 3.7, 0.49], [9.14, 1.44, 5.42], [2.17, 0.89, 1.39], [10.93, 2.24, 2.81], [1.97, 9.64, 3.43], [3.67, 9.42, 0.55], [4.69, 6.66, 10.39], [7.08, 10.37, 2.03], [10.27, 5.49, 1.58], [0.19, 7.37, 3.88], [6.23, 2.45, 1.79], [9.89, 9.89, 2.42], [4.0, 7.84, 5.19], [6.49, 6.39, 3.7], [7.65, 5.51, 6.43], [1.49, 1.46, 4.7], [8.51, 7.74, 2.18], [3.12, 3.12, 2.62], [4.62, 4.67, 4.86], [10.34, 7.45, 10.77], [10.26, 3.74, 5.67], [10.28, 2.04, 8.45], [2.33, 6.3, 1.52]]}}, "density": {"method": "It's an input.", "g_per_cm3": 2.35}, "pressure": {"method": "The static pressure at that density, in r²SCAN+rVV10 by our DFT code.", "known_error": "It was within 1.5 GPa of VASP's in 19 films. It depends on the quench, and isn't a prediction of a deposited film's stress.", "gpa": -7.3}, "thermal_conductivity": {"method": "Calculated by the harmonic theory of Allen and Feldman, in r²SCAN+rVV10 without spin, by our plane-wave PAW DFT code. That relaxed the cell's atoms again at its volume, to 0.003 eV/Å, and found its force constants by perturbation theory, at 500 eV and the k-point (¼, ¼, ¼). They were interpolated to 4×4×4 wavevectors. The long-ranged forces of the Born charges are left out in this cell, where the filled and empty levels at that k-point, which may be a defect's, lie within 0.5 eV, and the levels there are smeared by 0.05 eV. A mode's diffusivity sums its couplings to the others by the heat flux, and we gave that sum's delta function a Gaussian's standard deviation of 1.7 meV, which is four spacings of the lower half of the modes. The modes have Bose–Einstein statistics, and the structure is frozen at every temperature. Anharmonicity, the long free paths of sound waves, any electrons' heat and a film's interfaces are left out.", "known_error": "It failed its check, and can read far too low. For 17 films of silicon nitride, silicon and carbon at room temperature, it gave a median 0.7 of the measured value, and 0.4 to 1.0 for eight in ten. It told them apart no better than one constant does. Hydrogenated silicon came out at a third of the measured value, and a bulk diamond-like carbon at under a tenth. Three carbon films read 0.8 to 1.5 at room temperature, and 0.4 to 0.9 at 100 K.", "cautions": ["Some of these results are doubtful; see the notes after them."], "at_300_k_w_per_m_k": 1.07, "along_x_y_and_z_at_300_k_w_per_m_k": [0.923, 1.09, 1.2], "by_temperature_w_per_m_k": {"100 K": 0.438, "150 K": 0.691, "200 K": 0.868, "250 K": 0.988, "300 K": 1.07, "400 K": 1.17, "500 K": 1.22, "600 K": 1.25}, "notes_on_the_results": {"cautions": ["In this cell, halving or doubling the Gaussian changes the value at 100 K by 18%."]}}, "notes_on_the_results": {"remarks": ["The cells that count have small voids, as 3% of their volume lies over 2.5 Å from any atom."]}, "run_times": ["r²SCAN+rVV10 relaxation, perturbation theory and Allen–Feldman sums in our DFT code (100 atoms): 493 s on 16 vCPUs (AMD EPYC)."]}